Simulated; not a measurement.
{"formula": "NpS2Cl2", "space_group": "C2/m", "property": "a calculation that gave no result", "of": {"calculation": "the phonons' Boltzmann equation", "settings": {"functional": "r2SCAN", "temperature": 300, "grain": 100}}, "method": {"name": "the phonons' Boltzmann equation, for the crystal as relaxed in r²SCAN+rVV10", "program": "dft"}, "notes": ["The remaining notes are on the crystal's structure and ground state.", "A partly filled 5f shell has several states in r²SCAN, and a calculation can end in one that is up to 0.1 eV per atom above the lowest, with another gap and another ranking of the magnetic orders.", "The ground state's moments on neptunium are the spins alone, without the orbital moments that spin–orbit coupling brings. The real moments on neptunium, and their order, may be quite different, or they may vanish.", "r²SCAN puts the filled 5f levels of neptunium too high and the empty ones too low, so the real gap may be much wider than r²SCAN's, as it was by 1.5 to 2 eV in our tests of three dioxides.", "r²SCAN+rVV10 can choose the wrong magnetic order, or give one to a crystal that really has none."], "caution": "The crystal's structure or ground state is in some doubt; see the notes after the results.", "structure": {"cell": {"a": 6.743, "b": 12.81, "c": 6.656, "beta": 113.45}, "sites": [["Np", "4g", 0, 0.1473, 0], ["S", "4i", 0.1297, 0, 0.3303], ["S", "4i", 0.3264, 0, 0.1623], ["Cl", "8j", 0.2351, 0.2002, 0.7565]], "relaxed_in": "r²SCAN+rVV10", "starting_structure": "a calculated one from the Alexandria database"}, "ground_state": {"method": "r²SCAN+rVV10", "program": "dft", "energy_above_hull_meV_per_atom": 58, "magnetic_order": "antiferromagnetic"}, "notes_on_the_results": {"notes": ["The conductivity isn't settled, since in 1 of the first 2 pairs of displaced supercells the electrons settled with other magnetic moments than the crystal's at rest.", "The remaining notes are on the crystal's structure and ground state.", "In its magnetic order, a distortion strains the crystal by up to 0.2% and shifts atoms by up to 0.04 Å, which is averaged out in the structure that is given."]}, "run_times": {"this_calculation": ["Drawing of randomly displaced supercells: 2 s on 4 vCPUs (AMD EPYC).", "r²SCAN+rVV10 single point, with its SCF unconverged, 2 runs (100 atoms, 6 k-points, spin-polarised): 57 to 72 min each on 16 vCPUs (Intel Xeon).", "r²SCAN+rVV10 single point, 2 runs (100 atoms, 6 k-points, spin-polarised): 1.9 to 3.2 h each on 32 vCPUs (Intel Xeon).", "r²SCAN+rVV10 single point, 2 runs (60 atoms, 4 k-points, spin-polarised): 25 to 36 min each on 16 vCPUs (Intel Xeon).", "Together these used 214 vCPU-hours."]}}